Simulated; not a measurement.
{"formula": "LaRh2GaSi", "space_group": "P4/nmm", "property": "electric field gradients and quadrupole couplings", "method": {"name": "r²SCAN", "program": "dft", "known_error": "In our tests on 74 crystals, 83 quadrupole couplings of various elements lay typically 10% from the measured ones, and within 25% four times in five, though small ones can be far off."}, "notes": ["The gradients are for atoms at rest. Vzz is the tensor's principal value of largest size. A coupling is the size of eQVzz/h, for the isotope's tabulated quadrupole moment Q (Stone, IAEA, INDC(NDS)-0833, 2021). A site's number counts its element's sites in the structure's order."], "caution": "Some of these results are doubtful; see the notes after them.", "values": {"sites": {"La": {"Vzz_1e21_V_per_m2": 5.9, "asymmetry": 0.0, "isotope": "139La", "quadrupole_coupling_size_MHz": 29.4, "highest_NQR_line_MHz": 6.3}, "Rh1": {"Vzz_1e21_V_per_m2": 1.57, "asymmetry": 0.0}, "Rh2": {"Vzz_1e21_V_per_m2": -6.11, "asymmetry": 0.0}, "Ga": {"Vzz_1e21_V_per_m2": -3.83, "asymmetry": 0.0, "Vzz_axis": "along c", "isotope": "69Ga", "quadrupole_coupling_size_MHz": 15.8, "highest_NQR_line_MHz": 7.91}, "Si": {"Vzz_1e21_V_per_m2": -1.84, "asymmetry": 0.0}}}, "structure": {"origin_choice": 2, "cell": {"a": 4.18, "c": 10.332}, "sites": [["La", "2c", 0.25, 0.25, 0.2505], ["Rh", "2a", 0.75, 0.25, 0], ["Rh", "2c", 0.25, 0.25, 0.6441], ["Ga", "2b", 0.75, 0.25, 0.5], ["Si", "2c", 0.25, 0.25, 0.8806]], "relaxed_in": "r²SCAN", "starting_structure": "a calculated one from the Open Quantum Materials Database"}, "ground_state": {"method": "r²SCAN", "program": "dft", "energy_above_hull_meV_per_atom": 13, "magnetic_order": "none"}, "notes_on_the_results": {"notes": ["By Löwdin's projections, Ga's p orbital along the axis of Vzz holds 0.77 electrons, and the two across it 0.68 each on average. These counts move charge from anions to cations, so they compare only between sites with like neighbours, and to about 0.03 electron. In our tests an imbalance of under 0.2 electron followed the gradient poorly.", "At La, Rh1, Rh2 and Si, a coarser mesh of k-points may change the gradient by up to a quarter, or by 0.04 × 10²¹ V/m² where it is small.", "The remaining notes are on the crystal's structure and ground state.", "The crystal lies 13 meV per atom above another structure of this formula, one from OQMD in space group I4mm."]}, "run_times": {"this_property": ["r²SCAN single point with electric field gradients (10 atoms, 2,250 k-points): 17 s on 16 vCPUs (AMD EPYC).", "r²SCAN single point with electric field gradients (10 atoms, 1,024 k-points): 38 s on 4 vCPUs (AMD EPYC).", "r²SCAN single point (10 atoms, 486 k-points): 26 s on 4 vCPUs (AMD EPYC).", "Together these used 8.8 vCPU-minutes."]}}